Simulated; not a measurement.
{"formula": "Ag3(NO3)2(N3)", "space_group": "Cmc2_1", "property": "spontaneous polarisation and its reversal", "method": {"name": "r²SCAN, by the Berry phase along a path from a relaxed non-polar structure, at 0 K", "program": "The DFT code, with our own scripts for that structure, the path, the branch and the barrier", "known_error": "No measurement tests this route's polarisation, but those of 22 ferroelectric phases were typically 28% from the measured ones in our tests."}, "notes": ["The polarisation by this route is the change from the reference, a non-polar structure halfway to the reversed crystal, on the one branch that the Berry phase follows over 8 points of a path from there to the crystal, which are interpolated and not relaxed. It is the charge that this route carries, and one that moves other atoms, or turns whole molecules, can give another size or the opposite sign.", "The reference was relaxed with its symmetry held, and is given with its own axes, origin and order of sites.", "The search went on to far references, which take a large shear, or a shift of over 1.2 Å for some atom or 0.56 Å as a root mean square.", "References were sought only in the crystal's primitive cell. An antipolar order that needs a larger cell wasn't tried, and could lie far lower, even below the crystal.", "The remaining notes are on the crystal's structure and ground state.", "r²SCAN makes azides too stable beside N₂. So an azide can seem stable though the real one would release energy by giving off N₂.", "r²SCAN puts Cu's and Ag's filled d levels too high, so such a compound's gap is typically 0.8 to 1.5 eV too narrow, and can close."], "caution": "Some of these results are doubtful; see the notes after them.", "values": {"spontaneous_polarisation_μC_per_cm2": null, "switching_barrier_upper_bound_meV_per_atom": 794, "polar_well_depth_upper_bound_meV_per_atom": 31.0, "ideal_switching_field_upper_bound_MV_per_cm": null, "polarisation_by_this_route_μC_per_cm2": 8.4, "its_components_along_the_axes_μC_per_cm2": {"c": 8.3}, "quanta_between_branches_μC_per_cm2": {"c": 41.4}, "shifts_along_the_polarisation_Å": {"Ag1": 0.76, "Ag2": 0.19, "N1": 0.45, "N2": 0.42, "N3": 0.38, "N4": 0.02, "O1": 0.52, "O2": -0.08, "O3": -0.44}, "reference_band_gap_eV": 1.46, "reference_energy_above_the_crystal_meV_per_atom": 31.0, "reference_structure": {"space_group": "Cmcm", "cell": {"a": 11.438, "b": 7.197, "c": 9.165}, "sites": [["Ag", "4a", 0, 0, 0], ["Ag", "8e", 0.3659, 0, 0], ["N", "4c", 0, 0.268, 0.25], ["N", "8f", 0, 0.271, 0.1215], ["N", "8g", 0.1656, 0.788, 0.25], ["O", "8g", 0.1318, 0.6211, 0.25], ["O", "16h", 0.1808, 0.1307, 0.6305]]}}, "structure": {"cell": {"a": 13.205, "b": 5.857, "c": 9.278}, "sites": [["Ag", "4a", 0, 0.0774, 0], ["Ag", "8b", 0.1374, 0.4087, 0.4387], ["N", "4a", 0, 0.2939, 0.5876], ["N", "4a", 0, 0.3234, 0.713], ["N", "4a", 0, 0.3585, 0.8378], ["N", "8b", 0.1979, 0.1288, 0.1697], ["O", "8b", 0.1122, 0.1676, 0.2238], ["O", "8b", 0.2016, 0.0614, 0.0399], ["O", "8b", 0.2235, 0.3416, 0.7399]], "relaxed_in": "r²SCAN", "starting_structure": "a measured one from the Crystallography Open Database"}, "ground_state": {"method": "r²SCAN", "program": "dft", "energy_above_hull_meV_per_atom": 168, "magnetic_order": "none"}, "notes_on_the_results": {"notes": ["The polarisation is given as this route's and not as the crystal's, since a path with a barrier of over 300 meV per atom doesn't show that a field could reverse the crystal.", "The shifts of the crystal's sites run from the reference to the crystal, and are measured from the mean of the O atoms. The largest shift in any direction is 1.37 Å, of O.", "The path has a hump, 34% of the way from the crystal to the reference. It may be far smaller or absent on a better path, and another route could be easier. Without the hump, the barrier would be the reference's own height.", "No switching field is given, since the polarisation, as interpolated over 4 even steps, grows only slowly along part of the path, or falls there.", "The path has a gap at every point that was calculated.", "Another reference, in space group Cmcm, lies 387 meV per atom above the crystal. It gives no polarisation, since it has no gap, or one under 0.15 eV, in r²SCAN (whose gaps are usually too narrow).", "A far one, in space group Cmcm, lies 702 meV per atom above the crystal. It gives no polarisation, since it has no gap, or one under 0.15 eV, in r²SCAN (whose gaps are usually too narrow).", "Of five far references that were found, DFT was given only the nearest two."]}, "run_times": {"this_property": ["r²SCAN relaxation, 12 runs (28 atoms): from 8 s (96 k-points, 2 steps) to 70 s (45 k-points, 34 steps) on 16 vCPUs, summing to 5.8 min.", "r²SCAN single point with band energies, 4 runs (28 atoms, 36 k-points): from 8 s (bands at 20 k-points) to 13 s (bands at 45 k-points) on 16 vCPUs (AMD EPYC), summing to 41 s.", "r²SCAN single point with band energies (28 atoms, 36 k-points, bands at 10 k-points): 19 s on 4 vCPUs (AMD EPYC).", "r²SCAN single point with Berry-phase polarisation, 8 runs (28 atoms, 75 k-points): 2.0 to 3.0 min each on 4 vCPUs (AMD EPYC), summing to 21 min.", "The learned potential PET-OMat, screening of polarisation-switching paths (28 atoms, 5 paths): 2.2 min on 4 vCPUs (AMD EPYC).", "Together these used 3.3 vCPU-hours."]}}